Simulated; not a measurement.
{"fragment": "NiHCl", "formula": "NiHCl", "face": "Ni₂Al₃(10-11)", "about": "Part of a network of reactions for the thermal atomic layer deposition of Ni2Al3 on itself. The slab was cut from the crystal at rev-vdW-DF2's lattice (a = 4.023, c = 4.895 Å), and is 8.5 Å thick, with its lowest 56% of atoms held and Al outermost. In rev-vdW-DF2 it had the lowest surface energy of 27 endings of 9 low-index faces that aren't polar, each in its smallest cell, at chemical potentials midway between those of the film's equilibria with its two neighbouring solids. In rev-vdW-DF2's tests of this slab with Cl, CO and an adatom, a finer k-mesh than the energies' moved an energy of adsorption by up to 0.01 eV (0.9%), a wider cell (where the site was the same) by 0.01 eV (0.9%), and more held layers by 0.04 eV (2.9%), where the percentages are of those energies' mean size.", "method": "Plane-wave PAW DFT. rev-vdW-DF2 made the structures and vibrations, from starts that learned potentials proposed, and r²SCAN+rVV10, optB88-vdW and RPBE are single points on those structures. optB88-vdW is close kin to rev-vdW-DF2, so their agreement shows little, and RPBE has no dispersion, so it binds large fragments too weakly. A star marks what is adsorbed. Each fragment is alone in its cell on a clean face, where a film that grows is crowded and rough. Energies are electronic, with no zero-point energy unless they say so. The slab is Al60Ni30, with its lowest 50 atoms held, in a cell of 1.21 nm² by 25 Å, with a dipole correction. Its k-mesh is 2×2 shifted for structures and 3×3 for energies, which are extrapolated from a Gaussian smearing of 0.2 eV. Each energy had a search for lower electronic states. rev-vdW-DF2's also tested for a magnet, and the other methods have spin only where it found one. Free molecules and solids were relaxed in rev-vdW-DF2 too, in cells and meshes of their own, and each method has one cutoff for them and the slab. Atoms count as bonded within 1.22 times the sum of their covalent radii plus 0.1 Å, and hollows of different stacking aren't told apart. Wavenumbers are with the slab held still, so by the reduced mass the stretch of a bond to one of its atoms is too low, by up to about half where that atom is much the lighter.", "search": "The learned potential PET-MAD relaxed 40 starts, which were made by docking it at random sites. It then tried 16 changes to the lowest. Another learned potential relaxed 96 more starts. DFT relaxed 5 of the proposed structures.", "known_errors": ["Against 9 binding energies of H, O and small molecules on Ru, Rh and Ir, derived from measurements, the mean absolute error was 0.33 eV (29% of the mean size) in rev-vdW-DF2, 0.49 (43%) in r²SCAN+rVV10, 0.33 (29%) in optB88-vdW and 0.29 (25%) in RPBE. In rev-vdW-DF2, all of them were too strong. RPBE's error is mostly that of NH₃ and two alkanes, which it binds too weakly or not at all. In rev-vdW-DF2, 7 differences between them of over 0.2 eV (0.61 on average) were 25% off, and 100% had the right sign. So rev-vdW-DF2 missed our pass mark (0.2 eV and 25%, with differences under 50% off and 85% right in sign). Trends between faces are barely tested. No measured case had a halogen, a precursor or a large ligand, or was on Mo or a compound.", "In all 26 whole reactions that were checked against tabulated enthalpies (of metal halides, carbonyls and RuO₄), all four methods put the way from the gaseous precursor to the film too far uphill, by a mean 1.6 to 1.9 eV a molecule (47% to 57% of the mean size). Their spread doesn't show this error, and how it's shared among the steps is unknown.", "A random 75 early fragments were searched again, about three times as hard and from another seed. In rev-vdW-DF2 that found a state over 0.1 eV lower (3% of a mean formation energy) in 6 of them, by at most 0.8 eV. The larger ones among them had had about 50 to 65 starts on PET-MAD, where later ones have 112."], "formation_energy_eV": {"reaction": "Ni(solid) + HCl(g) → NiHCl*", "rev-vdW-DF2": -2.65, "r²SCAN+rVV10": -2.81, "optB88-vdW": -2.78, "RPBE": -2.36, "range": "0.45 eV, 17% of their mean size (0.16 eV without RPBE)", "signs": "agree"}, "in_rev-vdW-DF2": {"bonded": "Ni to 4 Al; Cl to 1 Al; H to 1 Al", "bonds_to_the_slab_Å": {"Ni1–Al(s)": [2.33, 2.34, 2.38, 2.41], "Cl2–Al(s)": [2.29], "H3–Al(s)": [1.79]}, "own_bonds_Å": {"Ni1–Cl2": 2.37, "Ni1–H3": 1.62}, "bader_charge_e": -2.62, "bader_charges_e": {"Ni1": -1.35, "Cl2": -0.75, "H3": -0.52}, "work_function_eV": {"clean": 3.87, "with_it": 4.32}, "largest_move_of_a_slab_atom_Å": 0.34, "poses_and_their_eV_above_it_on_the_structures_mesh": [["Ni to 4 Al; Cl to 1 Al; H to 1 Al", 0.0], ["Ni to 4 Al; Cl to 1 Al; H to 1 Al", 0.11], ["Ni to 4 Al and 1 Ni; Cl to 1 Al; H to 1 Al", 0.18], ["Ni to 4 Al and 1 Ni; Cl to 1 Al; H to 1 Al", 0.22]], "structure_Å": "Ni1 0.00 0.00 1.45; Cl2 1.30 1.72 2.43; H3 -1.44 0.62 1.86; Al(s) -1.66 0.95 0.12; Al(s) 1.69 -1.04 0.07; Al(s) 1.12 1.65 0.15; Al(s) -0.88 -1.66 0.05"}, "run_times": ["a search for a fragment's poses with the learned potential PET-MAD (93 atoms): 221 s on 16 vCPUs (Intel Xeon).", "relaxations with a learned potential, and not DFT (93 atoms): 10 s on one shared H100.", "rev-vdW-DF2 relaxation of a slab, 6 runs (90 to 93 atoms): 31 to 317 s each on 16 vCPUs (AMD EPYC, Intel Xeon).", "rev-vdW-DF2 single point on a slab, with a search for lower electronic states, 3 runs (90 to 93 atoms): 43 to 650 s each on 16 vCPUs (Intel Xeon).", "r²SCAN+rVV10 single point on a slab, with a search for lower electronic states, 2 runs (90 to 93 atoms): 130 to 135 s each on 16 vCPUs (AMD EPYC).", "optB88-vdW single point on a slab, with a search for lower electronic states, 2 runs (90 to 93 atoms): 32 to 157 s each on 16 vCPUs (AMD EPYC, Intel Xeon).", "RPBE single point on a slab, with a search for lower electronic states, 2 runs (90 to 93 atoms): 42 to 74 s each on 16 vCPUs (AMD EPYC, Intel Xeon).", "rev-vdW-DF2 force constants of an adsorbate by finite differences in the DFT code (93 atoms): 256 s on 16 vCPUs (AMD EPYC)."]}